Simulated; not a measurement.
{"formula": "Ca2Pt3Cu", "space_group": "P6_3/mmc", "property": "optical response and colour of a metal", "method": {"name": "r²SCAN", "program": "dft", "known_error": "In our tests on 21 metals, its reflectance near 633 nm missed the measured one by 4 percentage points in the median, but by 19 to 28 in copper, TiN and AuAl₂, and in an earlier test by 38 in VN."}, "notes": ["The spectrum is that of independent particles, without local fields or spin–orbit coupling. The free electrons' damping isn't calculated, but taken as 0.1 eV. The transitions between bands are smeared by 0.1 eV, and their lifetimes, which would smooth peaks and dips, are left out.", "A reflectance is a flat surface's at normal incidence, and the colour is that of its mirror reflection in daylight. They and ε are means over polarisations. The film is free-standing and has that mean ε, and the sunlight is AM1.5G. The sphere is far smaller than the wavelength, and a value for a range is a mean over photon energy. The dip is the lowest clear local minimum from 390 to 750 nm, and its place is only rough.", "The lowest plasmon is taken as the first energy at which ε₁ rises through zero with an ε₂ under 2, or under 5 if that zero is sharp."], "structure": {"cell": {"a": 5.47, "c": 8.384}, "sites": [["Ca", "4f", "1/3", "2/3", 0.0636], ["Pt", "6h", 0.8329, 0.6658, 0.25], ["Cu", "2a", 0, 0, 0]], "relaxed_in": "r²SCAN", "starting_structure": "a calculated one from the Alexandria database"}, "values": {"unscreened_plasma_energy_of_free_electrons_eV": 3.6, "least_unscreened_plasma_energy_over_polarisations_eV": 3.0, "polarisation_of_plasmon_and_onset": "across c", "lowest_plasmon_eV": null, "interband_onset_eV": null, "reflectance_percent": {"450 nm": 55, "550 nm": 51, "633 nm": 55, "650 nm": 55}, "permittivity_at_633_nm": {"ε1": -1.3, "ε2": 19}, "dip_in_reflectance": {"wavelength_nm": 550, "reflectance_percent": 51}, "interband_ε2": {"0.5 eV": 49, "0.75 eV": 36, "1 eV": 32, "1.25 eV": 24, "1.5 eV": 20, "2 eV": 18, "3 eV": 12, "5 eV": 4.9}, "plasmonic_quality_−ε1/ε2_at_633_nm": 0.07, "colour_CIELAB": {"L*": 77, "a*": 2, "b*": -2, "C*": 3}, "sunlight_absorbed_by_an_opaque_piece_percent": 43, "daylight_through_a_10_nm_film_percent": 25, "width_of_hyperbolic_range_eV": 0.0, "absorption_of_a_small_sphere_in_water_um2_per_um3": {"400 to 700 nm": 16, "700 to 1350 nm": 5.6}, "mean_interband_ε2_from_800_to_2500_nm": 31}, "ground_state": {"method": "r²SCAN", "program": "dft", "energy_above_hull_meV_per_atom": 25, "magnetic_order": "none"}, "notes_on_the_results": {"notes": ["The free electrons' plasma energy is 3.60 eV (3.9 across c and 3.0 along c). The plasmon is given for light polarised across c, where the crystal conducts best. That polarisation's ε₁ first rises through zero at 6.27 eV, but with an ε₂ of 3.3 that is too damped to count as a plasmon. With such a loss a zero counts only if its width is under a fifth of its energy, and this one's width is 3.46 eV. That polarisation has no plasmon up to 24 eV.", "For light polarised across c, the ε₂ of the transitions between bands is already over 1 at 0.3 eV, the lowest energy that is looked at, so no onset is given.", "At 633 nm, by axis, ε is −2.9 + 18i across c and 1.9 + 21i along c. Depending on the polarisation, it reflects 56% across c and 53% along c, a contrast of 3 points.", "The absorption of a small sphere of it in water has no strong, clear peak between 0.5 and 5 eV, but rises to 91 μm² per μm³ by 5 eV. The sphere's plasmon needs ε₁ near −3.5 and a small ε₂.", "From 1.16 eV to 2.57 eV, ε₁ is negative for one polarisation and positive for another, and that is the widest of several such stretches. But to count as hyperbolic it has to be larger in size than ε₂ in both, and no such range is 0.05 eV wide. Within that stretch it comes nearest at 1.28 eV, where ε is −7.8 + 29i across c and 4.0 + 11i along c.", "The remaining notes are on the crystal's structure and ground state.", "The crystal lies 25 meV per atom above another structure of this formula, one built by analogy with a form of Ca₂Ni₃Cu, in space group R-3m."]}, "run_times": {"this_property": ["r²SCAN single point with independent-particle optics (12 atoms, 384 k-points, 209 bands, k·p interpolation between the k-points): 3.6 min on 4 vCPUs (Intel Xeon)."]}}